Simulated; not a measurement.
{"formula": "Fe3NiRh6", "space_group": "P2_1/m", "property": "relaxed structure and formation energy", "method": {"name": "r²SCAN", "program": "dft", "known_error": "On magnetic metals in our tests, it missed measured formation enthalpies by 0.08 eV per atom and volumes by 2% on average. Its competing phases and elements may have used any of our builds. Put on one zero, their energies agreed within 0.13 meV per atom in nine of ten, but about one magnetic run in fifty ended in another state."}, "notes": ["A learned potential took the relaxation's first steps, and DFT finished it. No distortion of lower symmetry was looked for, except any that an order of spins or orbitals brings, so the crystal may be unstable against one.", "The hull is built from a list of measured and predicted phases of these elements, in the same method. Most of those were relaxed by a learned potential and then loosely by DFT, which in a few left the potential's cell as it was.", "In our tests the cohesive energies of 22 transition metals missed by 0.4 eV per atom on average, and a compound carries its elements' errors in proportion.", "The states at the Fermi level are averaged over about 0.1 eV.", "A label such as Fe1 counts that element's sites, in the structure's order.", "The formation energy is relative to ferromagnetic bcc Fe, ferromagnetic fcc Ni and fcc Rh.", "Our list of phases has no other structure of this formula, so none was compared.", "r²SCAN puts the magnetic metals Cr, Fe and Co too low in energy beside many of their compounds, so one that has been made can seem unstable, most of all where that element is among its competing phases. In our tests, the formation energies of CoSb, Co₂P, Zr₂Co, HfCo₂, FeGe, FeSi and Cr₃Si lay about 0.1 to 0.2 eV per atom above measured ones, but those of Pt's alloys with Cr or Fe (CrPt₃, FePt, FePt₃ and Fe₃Pt) lay about as far below.", "r²SCAN can give a metal moments that are too large, or that the real one lacks, and can choose the wrong order."], "values": {"formation_energy_eV_per_atom": -0.078, "energy_above_hull_meV_per_atom": 69, "cohesive_energy_eV_per_atom": 5.21, "band_gap_eV": 0.0, "states_at_fermi_level_per_eV_per_atom": 0.8, "unenhanced_sommerfeld_coefficient_mJ_per_K2_per_mol_of_atoms": 1.89, "density_g_per_cm3": 10.63, "volume_Å3_per_atom": 13.18, "magnetic_order": "antiferromagnetic", "kind_of_order_is_decided_in_this_method": true, "net_moment_μB_per_formula_unit": 0.0, "dimensions_of_bonding": 3, "is_polar": false, "nearest_neighbours_Å": {"Ni–Rh": 2.53, "Fe–Rh": 2.55, "Rh–Rh": 2.61}, "neighbours": {"Fe1": "8 Rh at 2.55 to 2.69 Å, 1 Ni at 2.71 Å and 3 Fe (2 at 2.74 and 1 at 2.77 Å) [anticuboctahedron]", "Fe2": "11 Rh at 2.62 to 2.70 Å and 1 Fe at 2.77 Å [anticuboctahedron]", "Fe3": "9 Rh at 2.59 to 2.72 Å, 2 Fe at 2.74 Å and 1 Ni at 2.74 Å [anticuboctahedron]", "Ni": "8 Rh at 2.53 to 2.65 Å, 2 Ni at 2.66 Å and 2 Fe at 2.71 and 2.74 Å [anticuboctahedron]", "Rh1 and Rh2": "3 Ni at 2.53 to 2.60 Å, 4 Fe at 2.59 to 2.69 Å and 5 Rh at 2.69 to 2.74 Å [anticuboctahedron]", "Rh3": "5 Fe at 2.59 to 2.69 Å, 6 Rh at 2.63 to 2.74 Å and 1 Ni at 2.65 Å [anticuboctahedron]", "Rh4": "8 Rh at 2.61 to 2.72 Å and 4 Fe (1 at 2.66, 2 at 2.67 and 1 at 2.72 Å) [anticuboctahedron]", "Rh5": "4 Fe (1 at 2.55, 2 at 2.62 and 1 at 2.69 Å), 1 Ni at 2.59 Å and 7 Rh at 2.64 to 2.72 Å [anticuboctahedron]", "Rh6": "5 Rh (1 at 2.61, 1 at 2.71 and 3 at 2.73 Å) and 7 Fe at 2.61 to 2.70 Å [anticuboctahedron]"}, "lowest_mixture_of_other_formulas": [{"formula": "FeRh7", "space_group": "Fm-3m", "share_of_atoms": 0.4, "formation_energy_eV_per_atom": -0.065, "structure_is_from": "Alexandria"}, {"formula": "FeRh", "space_group": "Pm-3m", "share_of_atoms": 0.4, "formation_energy_eV_per_atom": -0.235, "structure_is_from": "the Materials Project"}, {"formula": "FeNi2Rh", "space_group": "P4/mmm", "share_of_atoms": 0.2, "formation_energy_eV_per_atom": -0.135, "structure_is_from": "Alexandria"}], "energy_above_that_mixture_meV_per_atom": 69}, "structure": {"cell": {"a": 7.093, "b": 4.289, "c": 9.3, "beta": 111.34}, "sites": [["Fe", "2e", 0.0874, 0.25, 0.2263], ["Fe", "2e", 0.2959, 0.25, 0.0263], ["Fe", "2e", 0.6845, 0.25, 0.6255], ["Ni", "2e", 0.8957, 0.25, 0.4307], ["Rh", "2e", 0.0819, 0.25, 0.7205], ["Rh", "2e", 0.2804, 0.25, 0.5218], ["Rh", "2e", 0.4946, 0.25, 0.3295], ["Rh", "2e", 0.4934, 0.25, 0.8315], ["Rh", "2e", 0.7026, 0.25, 0.1344], ["Rh", "2e", 0.8875, 0.25, 0.9258]], "relaxed_in": "r²SCAN", "before_relaxation": {"source": "a calculated one from the Alexandria database", "space_group": "P2_1/m", "cell": {"a": 7.101, "b": 4.311, "c": 9.341, "beta": 110.4}, "sites": [["Fe", "2e", 0.0967, 0.25, 0.2335], ["Fe", "2e", 0.2943, 0.25, 0.0289], ["Fe", "2e", 0.6929, 0.25, 0.6282], ["Ni", "2e", 0.8994, 0.25, 0.4318], ["Rh", "2e", 0.0858, 0.25, 0.7234], ["Rh", "2e", 0.2873, 0.25, 0.5267], ["Rh", "2e", 0.4946, 0.25, 0.3305], ["Rh", "2e", 0.4979, 0.25, 0.8346], ["Rh", "2e", 0.7043, 0.25, 0.1342], ["Rh", "2e", 0.894, 0.25, 0.9287]]}}, "run_times": {"relaxation_and_ground_state": ["The learned potential PET-OMat, first guess at the structure, which DFT may not use (20 atoms): 15 s on 4 vCPUs (AMD EPYC).", "r²SCAN single point (20 atoms, 36 k-points, spin-polarised): 56 s on 4 vCPUs (Intel Xeon).", "r²SCAN single point, 50 runs: from 10 s (20 atoms, 120 k-points, spin-polarised, light settings) to 2.6 min (40 atoms, 60 k-points, spin-polarised, light settings) on 16 vCPUs, summing to 39 min.", "r²SCAN relaxation, 6 runs (spin-polarised): from 27 s (20 atoms, 144 k-points, 5 steps) to 67 s (20 atoms, 144 k-points, 6 steps) on 16 vCPUs, summing to 4.8 min.", "r²SCAN single point with band energies (40 atoms, 168 k-points, bands at 118 k-points, spin-polarised): 4.2 min on 16 vCPUs (Intel Xeon).", "Together these used 13 vCPU-hours."]}}